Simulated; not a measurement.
{"formula": "Sr3BN3", "space_group": "P4/mmm", "property": "quasiparticle band gap", "method": {"name": "G₀W₀ from r²SCAN, without phonons or spin–orbit coupling, but for the values that name the coupling", "program": "dft", "known_error": "In our tests on 44 semiconductors without heavy atoms, none an oxide, G₀W₀ from r²SCAN missed the measured band gap by 0.15 eV on average, and was more often too wide."}, "notes": ["For the gap with spin–orbit coupling, each band edge is moved as the coupling moves it in r²SCAN.", "The DFT code gives the quasiparticle levels, and our own scripts extrapolate them in plane waves and k-points and interpolate them onto a denser mesh of k-points."], "caution": "Some of these results are doubtful; see the notes after them.", "values": {"band_gap_eV": 1.59, "gap_type": "indirect, but nearly direct", "valence_top_at": "Z", "conduction_bottom_at": "Γ", "least_direct_gap_eV": 1.6, "least_direct_gap_at": "Γ", "numerical_error_eV": 0.06, "quasiparticle_weight_at_valence_top": 0.73, "quasiparticle_weight_at_conduction_bottom": 0.81, "gap_between_the_same_states_in_r²SCAN_eV": 0.88, "gap_between_the_same_states_with_bare_exchange_eV": 7.6, "band_gap_with_spin_orbit_eV": 1.56, "least_direct_gap_with_spin_orbit_eV": 1.58}, "structure": {"cell": {"a": 3.825, "c": 8.395}, "sites": [["Sr", "1a", 0, 0, 0], ["Sr", "2h", 0.5, 0.5, 0.2858], ["B", "1b", 0, 0, 0.5], ["N", "1c", 0.5, 0.5, 0], ["N", "2g", 0, 0, 0.3392]], "relaxed_in": "r²SCAN", "starting_structure": "a calculated one from the Open Quantum Materials Database"}, "ground_state": {"method": "r²SCAN", "program": "dft", "energy_above_hull_meV_per_atom": 0, "band_gap_eV": 0.88, "magnetic_order": "none"}, "notes_on_the_results": {"notes": ["Other k-points, in another valley or along a flat band, lie so near an edge in energy that whether the gap is direct is too close to tell. Taken at face value, the valence band is 0.01 eV lower at Γ than at Z.", "On 147 k-points, with the screening and the empty bands cut off at 100 eV, G₀W₀'s gap is an unconverged 1.28 eV. Extrapolating the mesh, from 72 and 147 points, changes that by 0.00 eV. Extrapolating the basis, by runs with harder PAW files and cutoffs of up to 400 eV on a coarser mesh, and by a remainder that is fitted to higher cutoffs in small cells, changes it by +0.30 eV. The numerical error is about ±0.06 eV, mostly from the basis."]}, "run_times": {"this_property": ["G₀W₀@r²SCAN quasiparticle energies with their ground state, 4 runs (7 atoms): from 3 s (4 k-points, 303 bands, 100 eV screening cutoff) to 25 s (4 k-points, 1,193 bands, 260 eV screening cutoff) on 4 vCPUs (AMD EPYC), summing to 51 s.", "G₀W₀@r²SCAN quasiparticle energies with their ground state, 2 runs (7 atoms): 12 s (147 k-points, 303 bands, 100 eV screening cutoff) and 32 s (4 k-points, 2,255 bands, 400 eV screening cutoff) on 16 vCPUs (AMD EPYC).", "r²SCAN single point with band energies (7 atoms, 192 k-points, bands at 29 k-points): 8 s on 4 vCPUs (AMD EPYC).", "r²SCAN+SOC single point with band energies (7 atoms, 128 k-points, with a search for the band edges over many further k-points): 7 s on 16 vCPUs (AMD EPYC).", "Together these used 18 vCPU-minutes."]}}